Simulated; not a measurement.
{"formula": "ScMoO2", "space_group": "C2/c", "property": "a calculation that gave no result", "of": {"calculation": "magnetocrystalline anisotropy", "settings": {"functional": "r2SCAN", "self-consistent": false}}, "method": {"name": "magnetocrystalline anisotropy, for the crystal as relaxed in r²SCAN+U (U = 2.7 eV on Mo)", "program": "our DFT code"}, "notes": ["The remaining notes are on the crystal's structure and ground state.", "In r²SCAN+U, our DFT code puts Mo₂O₃, of which our lists have no measured sample, 0.2 eV per Mo below a mixture of Mo and MoO₂, with the metal at its fitted energy. VASP, whose U acts on other orbitals, puts it 0.1 eV above. So the energy of a reaction in which trivalent Mo changes its valence is unsure by a few tenths of an eV per Mo, which can bear on the energy above the hull.", "A non-collinear magnetic order, of which none was calculated, may be lower.", "The gap in r²SCAN+U may be too narrow, but a U on Mo or W can also open a gap in a crystal that is really a metal.", "r²SCAN+U can choose the wrong magnetic order, or give one to a crystal that really has none."], "caution": "The crystal's structure or ground state is in some doubt; see the notes after the results.", "structure": {"cell": {"a": 12.768, "b": 3.187, "c": 5.553, "beta": 98.29}, "sites": [["Sc", "4c", 0.25, 0.25, 0], ["Mo", "4e", 0, 0.2039, 0.25], ["O", "8f", 0.1681, 0.2461, 0.3057]], "relaxed_in": "r²SCAN+U (U = 2.7 eV on Mo)", "starting_structure": "a calculated one from the Alexandria database"}, "ground_state": {"method": "r²SCAN+U", "program": "our DFT code", "energy_above_hull_meV_per_atom": 277, "magnetic_order": "antiferromagnetic"}, "notes_on_the_results": {"notes": ["The anisotropy is not settled, since r²SCAN loses the gap that the crystal has in its ground state; and since the spins' response to spin–orbit coupling could not be solved in second variation. The finest k-mesh has 168 points, with a smearing of 0.1 eV.", "The remaining notes are on the crystal's structure and ground state.", "The crystal's relaxation began in space group R-3m with 4 atoms in the primitive cell, and didn't keep that symmetry.", "The lowest calculated mixture of competing phases rests on the fitted energy of Mo, with which that metal's compounds are usually off by 0.1 eV for each of its atoms, and seldom by over 0.3. Alloys and other metal-rich compounds of Mo are left out in r²SCAN+U, and one of them might lower the mixture.", "A U works against bonds between atoms of Mo or W, and favours moments in their place: in our tests with r²SCAN, it removed the pairs of MoO₂'s measured structure, and took the real La₂Mo₂O₇ from 9 to 67 meV per atom above the hull. Here such atoms have moments and lie near enough to bond, so those moments, the structure and any gap may be false, and the crystal may seem more stable than it is."]}, "run_times": {"this_calculation": ["Our DFT code, r²SCAN single point with force-theorem magnetic anisotropy, stopped by an error (16 atoms, 75 k-points, spin-polarised): 55 s on 16 vCPUs (AMD EPYC).", "Our DFT code, r²SCAN single point, 2 runs (16 atoms, spin-polarised): 14 s (75 k-points) and 26 s (168 k-points) on 16 vCPUs (AMD EPYC).", "pymatgen, Ewald sums of magnetic dipoles: 1 s on 4 vCPUs (AMD EPYC).", "Together these used 25 vCPU-minutes."]}}